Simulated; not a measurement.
{"formula": "SrScBS4", "space_group": "P2_1/m", "property": "spin–orbit splittings at the band edges", "method": {"name": "r²SCAN with spin–orbit coupling", "program": "dft", "known_error": "In our tests on 11 semiconductors with no atom heavier than tellurium, r²SCAN's split-off energies were typically 5% under the measured ones (in Carrier and Wei, arXiv:cond-mat/0403409), while its gaps are usually too narrow, and its spin splittings have had only one test against measurement (Sakano et al., arXiv:1205.3005)."}, "notes": ["The bands, and so the gap, were made self-consistent with spin–orbit coupling, with no atom moved.", "The crystal has an inversion, which with time reversal keeps every level twofold, so no band's spins are split.", "Coordinates of k are in the reciprocal axes of the conventional cell.", "The remaining notes are on the crystal's structure and ground state.", "The gap in r²SCAN is typically 20 to 30% too narrow, by our tests."], "structure": {"cell": {"a": 5.992, "b": 6.264, "c": 7.788, "beta": 107.39}, "sites": [["Sr", "2e", 0.2315, 0.25, 0.433], ["Sc", "2e", 0.269, 0.25, 0.9464], ["B", "2e", 0.7216, 0.25, 0.8228], ["S", "2e", 0.9111, 0.25, 0.6576], ["S", "2e", 0.9194, 0.25, 0.0668], ["S", "4f", 0.4873, 0.509, 0.2194]], "relaxed_in": "r²SCAN", "starting_structure": "a calculated one from the Alexandria database"}, "values": {"r²SCAN_gap_without_the_coupling_eV": 1.6, "r²SCAN_gap_with_the_coupling_eV": 1.6, "valence_top_at": "Γ", "conduction_bottom_at": "zone-boundary point k = (0.5, 0, 0)", "valence_spin_splitting_meV": 0, "valence_spin_splitting_coefficient_α_eV_Å": 0, "conduction_spin_splitting_meV": 0, "conduction_spin_splitting_coefficient_α_eV_Å": 0}, "ground_state": {"method": "r²SCAN", "program": "dft", "energy_above_hull_meV_per_atom": 81, "magnetic_order": "none"}, "notes_on_the_results": {"notes": ["Without the coupling, neither edge is a threefold level that lies clear of the other bands, so no split-off energy is given."]}, "run_times": {"this_property": ["r²SCAN+SOC single point with band energies (14 atoms, 36 k-points, with a search for the band edges over many further k-points): 12 s on 16 vCPUs (AMD EPYC)."]}}